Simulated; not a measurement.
{"formula": "NaLaTe2O8", "space_group": "I-4", "property": "band gap", "method": {"name": "HSE06, without phonons or spin–orbit coupling, but for the values that name the coupling", "program": "dft", "known_error": "In our tests on crystals other than halides to which it gave 4 to 6 eV, HSE06 missed 14 measured band gaps by 0.4 eV on average, nearly always too narrow, and 28 edges of absorption by as much, either way."}, "notes": ["The change that spin–orbit coupling makes to the gap is from HSE06 made self-consistent with it.", "Coordinates of k are in the reciprocal axes of the conventional cell."], "structure": {"cell": {"a": 5.391, "c": 11.607}, "sites": [["Na", "2a", 0, 0, 0], ["La", "2c", 0, 0.5, 0.25], ["Te", "2b", 0, 0, 0.5], ["Te", "2d", 0, 0.5, 0.75], ["O", "8g", 0.1559, 0.2376, 0.4141], ["O", "8g", 0.1595, 0.7396, 0.833]], "relaxed_in": "r²SCAN", "starting_structure": "a calculated one, made by putting other elements into a structure from the Materials Project or the Crystallography Open Database and relaxing it with the learned potential PET-OMat"}, "values": {"band_gap_eV": 4.32, "gap_type": "direct", "valence_top_at": "Γ", "conduction_bottom_at": "Γ", "least_direct_gap_eV": 4.32, "band_gap_with_spin_orbit_eV": 4.31, "least_direct_gap_with_spin_orbit_eV": 4.31}, "ground_state": {"method": "r²SCAN", "program": "dft", "energy_above_hull_meV_per_atom": 45, "band_gap_eV": 3.14, "band_gap_with_spin_orbit_eV": 3.14, "magnetic_order": "none"}, "notes_on_the_results": {"notes": ["The valence bands are as high at a point near k = (0.11, 0, 0), to within 0.01 eV."]}, "run_times": {"this_property": ["HSE06 single point with band energies, 2 runs (12 atoms): 8 s (3×3×3 k-mesh, bands at 1 k-point) and 19 s (32 k-points, bands at 4 k-points) on 16 vCPUs (Intel Xeon).", "HSE06+SOC single point with band energies (12 atoms, 3×3×3 k-mesh, bands at 1 k-point): 2.4 min on 16 vCPUs (Intel Xeon).", "Together these used 46 vCPU-minutes."]}}